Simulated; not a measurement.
{"formula": "VCoGe", "space_group": "Pnma", "property": "relaxed structure and formation energy", "method": {"name": "r²SCAN", "program": "dft", "known_error": "On magnetic metals in our tests, it missed measured formation enthalpies by 0.08 eV per atom and volumes by 2% on average."}, "notes": ["A learned potential took the relaxation's first steps, and DFT finished it. No distortion of lower symmetry was looked for, except any that an order of spins or orbitals brings, so the crystal may be unstable against one.", "The hull is built from a list of measured and predicted phases of these elements, in the same method. Most of those were relaxed by a learned potential and then loosely by DFT, which in a few left the potential's cell as it was.", "In our tests the cohesive energies of 22 transition metals missed by 0.4 eV per atom on average, and a compound carries its elements' errors in proportion.", "The formation energy is relative to bcc V, ferromagnetic fcc Co (lower in r²SCAN than its usual form) and diamond Ge.", "r²SCAN puts the magnetic metals Cr, Fe and Co too low in energy beside many of their compounds, so one that has been made can seem unstable, most of all where that element is among its competing phases. In our tests, the formation energies of CoSb, Co₂P, Zr₂Co, HfCo₂, FeGe, FeSi and Cr₃Si lay about 0.1 to 0.2 eV per atom above measured ones, but those of Pt's alloys with Cr or Fe (CrPt₃, FePt, FePt₃ and Fe₃Pt) lay about as far below.", "r²SCAN can give a metal moments that are too large, or that the real one lacks, and can choose the wrong order.", "r²SCAN's large moments on V made several metals' volumes over 5% too large in our tests."], "caution": "Some of these results are doubtful; see the notes after them.", "structure": {"cell": {"a": 5.964, "b": 3.775, "c": 6.913}, "sites": [["V", "4c", 0.0232, 0.25, 0.186], ["Co", "4c", 0.1484, 0.25, 0.5507], ["Ge", "4c", 0.2643, 0.25, 0.876]], "relaxed_in": "r²SCAN", "before_relaxation": {"source": "a calculated one from the Materials Project", "space_group": "Pnma", "cell": {"a": 6.061, "b": 3.661, "c": 6.99}, "sites": [["V", "4c", 0.0278, 0.25, 0.1794], ["Co", "4c", 0.1416, 0.25, 0.5579], ["Ge", "4c", 0.2618, 0.25, 0.8739]]}}, "values": {"formation_energy_eV_per_atom": -0.278, "energy_above_hull_meV_per_atom": 97, "cohesive_energy_eV_per_atom": 4.7, "band_gap_eV": 0.0, "states_at_fermi_level_per_eV_per_atom": 0.25, "unenhanced_sommerfeld_coefficient_mJ_per_K2_per_mol_of_atoms": 0.59, "density_g_per_cm3": 7.79, "volume_Å3_per_atom": 12.97, "magnetic_order": "antiferromagnetic", "kind_of_order_is_decided_in_this_method": true, "net_moment_μB_per_formula_unit": 0.0, "dimensions_of_bonding": 3, "is_polar": false, "nearest_neighbours_Å": {"Co–Ge": 2.3, "V–Ge": 2.58}, "neighbours": {"V": "5 Ge (1 at 2.58, 2 at 2.59 and 2 at 2.63 Å), 6 Co at 2.63 to 2.88 Å and 4 V (2 at 3.11 and 2 at 3.20 Å)", "Co": "4 Ge (2 at 2.30 and 2 at 2.35 Å), 6 V at 2.63 to 2.88 Å and 2 Co at 2.68 Å [distorted cuboctahedron]", "Ge": "4 Co (2 at 2.30 and 2 at 2.35 Å) and 5 V (1 at 2.58, 2 at 2.59 and 2 at 2.63 Å)"}, "shortest_distances_of_other_pairs_Å": {"Ge–Ge": 3.45}, "lowest_mixture_of_other_formulas": [{"formula": "Co2VGe", "space_group": "Fm-3m", "share_of_atoms": 0.5, "formation_energy_eV_per_atom": -0.244, "structure_is_from": "the Materials Project"}, {"formula": "V5Ge3", "space_group": "I4/mcm", "share_of_atoms": 0.333, "formation_energy_eV_per_atom": -0.422, "structure_is_from": "the Materials Project"}, {"formula": "CoGe", "space_group": "Pnma", "share_of_atoms": 0.167, "formation_energy_eV_per_atom": -0.104, "structure_is_by_analogy": true}], "energy_above_that_mixture_meV_per_atom": 2}, "notes_on_the_results": {"notes": ["The states at the Fermi level are averaged over about 0.1 eV. Its bands overlap so little that this average may be what gives it most of them, so they and the Sommerfeld coefficient are only rough.", "The crystal lies 97 meV per atom above another structure of this formula, one from Alexandria in space group F-43m. That structure has a formation energy of −0.375 eV per atom and 13.6 Å³ per atom, and is listed with 3 atoms in its primitive cell. On its own mesh of k-points, that structure's gap is 0.9 eV in r²SCAN (a full calculation, which looks between those k-points, may find it up to 1 eV narrower, or closed).", "In its magnetic order, a distortion strains the crystal by up to 0.5% and shifts atoms by up to 0.02 Å, which is averaged out in the structure that is given.", "It has no gap, as the valence and conduction bands overlap, by at least 0.05 eV."]}, "run_times": {"relaxation_and_ground_state": ["r²SCAN single point, 2 runs (12 atoms): 22 s (280 k-points, light settings) and 33 s (60 k-points, spin-polarised) on 4 vCPUs (AMD EPYC).", "r²SCAN single point, 62 runs (spin-polarised): from 16 s (12 atoms, 280 k-points, light settings) to 6.4 min (24 atoms, 160 k-points, light settings) on 16 vCPUs, summing to 1.9 h.", "r²SCAN relaxation, 5 runs (spin-polarised): from 2.8 min (12 atoms, 240 k-points, 11 steps) to 10 min (12 atoms, 240 k-points, 9 steps) on 16 vCPUs, summing to 29 min.", "r²SCAN single point with band energies, 3 runs (24 atoms, 300 k-points, spin-polarised): from 67 s (bands at 25 k-points) to 4.9 min (bands at 226 k-points) on 16 vCPUs, summing to 7.5 min.", "Together these used 40 vCPU-hours."]}}